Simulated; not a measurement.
{"formula": "CeIn3", "space_group": "Pm-3m", "property": "a calculation that gave no result", "of": "relaxed structure and ground state", "method": {"name": "r²SCAN0", "program": "dft", "in_general": "The crystal is relaxed with density functional theory in a plane-wave PAW code, using r²SCAN0, a hybrid of r²SCAN with a quarter of exact exchange, with spin. DFT starts from a learned potential's guess (PET-MAD or PET-OMat) where that lies near the starting structure, and from the starting structure too where the guess goes far. A few collinear magnetic orders are tried wherever a moment survives, and the relaxation keeps the starting symmetry unless such an order lowers it. All this is at 0 K, for perfectly ordered crystals, without zero-point energy, spin–orbit coupling, a Hubbard U or long-range dispersion forces. Here r²SCAN relaxes each crystal first and searches its magnetic orders. r²SCAN0 then relaxes it again on a coarser k-mesh, and its energy is corrected to the usual mesh by the change that r²SCAN shows between the two. In HSE06, where we tested it, that leaves an error of about 2 meV per atom in an insulator, and up to 20 in a metal. Where both functionals give a crystal no moments and a gap of over 0.15 eV, and r²SCAN shows that the coarser mesh displaces its structure, that is corrected in the same way."}, "notes": ["Its times may leave out other runs that it had begun."], "structure": {"relaxed_in": null, "starting_structure": "a measured one from the Crystallography Open Database", "before_relaxation": {"space_group": "Pm-3m", "cell": {"a": 4.691}, "sites": [["Ce", "1a", 0, 0, 0], ["In", "3c", 0, 0.5, 0.5]]}}, "notes_on_the_results": {"notes": ["The electrons lost their state as the crystal relaxed in r²SCAN0."]}, "run_times": {"this_calculation": ["r²SCAN single point, 10 runs: from 5 s (4 atoms, 500 k-points, light settings) to 99 s (8 atoms, 432 k-points, spin-polarised) on 4 vCPUs (AMD EPYC), summing to 6.0 min.", "r²SCAN relaxation (4 atoms, 500 k-points, spin-polarised, 5 steps): 42 s on 4 vCPUs (AMD EPYC).", "r²SCAN relaxation, 2 runs (spin-polarised, 4 steps): 28 s (8 atoms, 432 k-points) and 32 s (4 atoms, 2,048 k-points) on 16 vCPUs (AMD EPYC).", "r²SCAN0 single point, 4 runs (8 atoms, 128 k-points, spin-polarised): 2.7 to 12 min each on 16 vCPUs, summing to 23 min.", "PBEsol+U single point, 4 runs (8 atoms, 3×3×3 k-mesh, spin-polarised): 4 to 6 s each on 4 vCPUs (AMD EPYC), summing to 19 s.", "PBEsol+U search for the lowest filling of the orbitals, 2 runs (8 atoms, 3×3×3 k-mesh, spin-polarised, light settings): 7 to 22 s each on 4 vCPUs (AMD EPYC).", "r²SCAN0 relaxation (8 atoms, 128 k-points, spin-polarised, 4 steps): 14 min on 16 vCPUs (AMD EPYC).", "Together these used 11 vCPU-hours."]}}